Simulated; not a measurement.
{"film": "ZrSi2", "face": "ZrSi₂(021)", "precursor": "ZrI4", "co_reactants": ["SiH2Cl2"], "about": "A calculated cycle of thermal atomic layer deposition (ALD), in growth on one face of the film itself, so it says nothing of nucleation on another material. Its values are calculated, and use a measurement only where they say so. The precursor and the process may never have been tried, and volatility wasn't calculated. * marks an adsorbed species, (g) a gas and (s) a solid. Formulas show which atoms are joined, and no multiple bonds.", "caveat": "In rev-vdW-DF2's tests of this slab with Cl, CO and an adatom, a finer k-mesh than the energies' moved an energy of adsorption by up to 0.02 eV (1.3%), a wider cell (where the site was the same) by 0.03 eV (2.3%), and more held layers by 0.10 eV (7.1%), where the percentages are of those energies' mean size. By rev-vdW-DF2's static energies this ending would take up more Si even at the film's Si-poor limit, so a lone fragment here binds to a face that would probably be partly covered.", "series": ["Thermal ALD on ZrSi₂(021) with SiH2Cl2, in which the metal's precursor changes", "Thermal ALD on ZrSi₂(021) from ZrI4, in which the co-reactant changes", "Thermal ALD from ZrI4 and SiH2Cl2, in which the film or its face changes"], "conditions": "ZrI4 at 10 Pa for 2 s, then SiH2Cl2 at 100 Pa for 10 s, each followed by 5 s in vacuum.", "method": {"slab": "The slab was cut from the crystal at rev-vdW-DF2's lattice (a = 3.698, b = 14.789, c = 3.674 Å), and is 8.9 Å thick, with its lowest 56% of atoms held and Si outermost. In rev-vdW-DF2 it had the lowest surface energy, by only 2.8%, of 36 endings of 9 low-index faces that aren't polar, each in its smallest cell, at chemical potentials midway between those of the film's equilibria with its two neighbouring solids.", "dft": "Plane-wave PAW DFT in our DFT code. Each adsorbed fragment and each step was calculated alone on a slab about 11 to 14 Å wide. Learned potentials proposed poses and paths, and rev-vdW-DF2 gave the structures and the adsorbates' harmonic vibrations. r²SCAN+rVV10, optB88-vdW and RPBE are single points on those. optB88-vdW is close kin to rev-vdW-DF2, so their agreement shows little. RPBE has no dispersion, and can leave a molecule unbound on those structures, which acts as a false barrier to its landing, so its kinetics means little for bulky precursors.", "network": "The steps were listed by rule: the loss of each ligand, the scissions of small fragments, chosen transfers of H and of ligands, and the ways to volatile products. A step outside that list may be faster. A metal complex or silane that any of our cycles doses is taken only in the pose in which it lands, even where a step makes it on the face. Some have a form that is lower by 0.2 to about 2 eV, so such a step can be far too slow.", "rates": "Harmonic transition-state theory, on the adsorbates' own modes less a saddle's lowest, with those under 50 cm⁻¹ raised to that, and ideal gases with their full entropy. There's no tunnelling, and equivalent paths count once. Diffusion and a molecule's landing in its adsorbed state are assumed to have no barrier. An atom joins or leaves a solid, with no barrier, as a bare adatom. On a flat face a lone one usually lies well above the solid, so the last ligand may leave more easily at a real step or island. A metal atom can also do so with one of the face's O, as at a kink, and in a further run with one halogen. Either can give etching, which may or may not be real. Where DFT's layers of a compound film's own elements, or of Al or Zn, gather into islands, atoms also pass straight between those and the solids, which can speed etching as well as growth, though a step's values are a lone adatom's. Other atoms first have to leave theirs.", "simulation": "Our own mean-field rate equations, with 15 sites a nm² and nothing fitted to measurements, ran from the clean face for up to 100 cycles. Residues can go on building up for thousands, so even a growth that isn't marked as still changing may later fall, or stop. By-products never return, one with a metal, Si or B but no C or H leaves no faster than its vapour pressure in that functional allows (where it isn't also a reactant, and the calculated solids and 100 Pa of O2 can make it up; RPBE's is often many powers of ten above the others', and can give false etching), and the face keeps its structure. In a cycle, residues stay on top and block the face, and a solid that their chemical potentials favour is only noted. The precursor was also run by itself, on the steps that all its cycles on this face share, and once more with its metal's carbides, nitrides, oxides and phosphides free to grow and one atomic layer of the film within reach. Any carbon of its own can also become graphite, with no barrier, in a third such run, and in no other. In those three its own O, and its N except on a nitride, are crowded as its other fragments are. No other solid has a surface of its own, so the model can miss the growth of an oxide that ends a real window. The cycles ended sooner only where they repeated exactly, or were very slow to integrate. Any others are marked as still changing if their deposit varied by over 5% plus 0.005 atoms a nm² in the last 30, unless they swing. A swing's mean can depend on the time steps. The metal and each calculated compound of the film's two elements can grow, with no barrier to nucleation or to mixing, though a bare metal atom reaches a compound only through its pure solid, and one atomic layer of the earlier film can react in each cycle, or in the whole of a reactant's run by itself. Many windows rest on that depth. Si or B that nothing takes up stays adsorbed, so its dose limits itself by assumption. Bare foreign adatoms that are under 1e-20 a site name no solid, unless the face also holds islands of them, or bare carbon chains.", "crowding": "A fragment's binding weakens as in DFT's layers of it, or of one with the same two or more atoms other than H, and steeply beyond the densest, which a small cell can make too sharp for a large ligand. Any other, and NH3, is raised by the layer's spreading pressure times its van der Waals footprint, and if it's volatile by at most its binding. Any attraction in DFT's layers is left out, unless single atoms gather into islands. A gas with a calculated vapour pressure counts as volatile above 1e-4 Pa, a sharp switch that can itself start or stop the growth. Only this cycle's own layers lend their curves, so another cycle on this face may crowd the same fragment differently. A molecule that may lie on top of the layer takes almost no room, so one that evaporates slowly can pile up past a layer. A metal complex's saddle is raised as its reactants are, and any other by the mean of its two sides. There are no hydrogen bonds between unlike species, so NH3 and H2O are hindered too much. In 5678 of our rev-vdW-DF2 calculations of a fragment or a saddle in a layer of another, made after this rule was chosen, the mean rise was 0.52 eV, and 0.80 eV by this rule, whose mean error was 0.50 eV (77% of the rises' mean size). 40% of those layers were of O, CO, Cl or F, and 75% on pure metals. A full layer can jam, since a step's products need their whole size in it, which can give a false lack of growth. Growth can be very sensitive to those sizes: making one residue 7% smaller cut one cycle's a hundredfold, and giving fragments that differ only in H their own sizes, in place of one, moved some onsets by over 200 K, in several functionals alike. The model also assumes that H crowds only H, that bare metal atoms crowd only each other, that a co-reactant's own O, N, halogen, Si, B, Al or Zn species crowd only each other (but for O beside a halide or oxide precursor), and that all the rest crowd each other. In DFT's layers those groups do crowd each other. The assumption stands in for a real layer's defects and for reactions on top of it, so the groups' amounts can add up to more than a real face holds. One further run has a single group."}, "checks_against_measurements": ["This model missed our pass mark against published processes (70% of each outcome right, and temperatures within 50 K, better than guessing their median and 75% in order). So did an earlier version, whose cases guided its changes. It ran at its own doses, on flat faces, and is fitted to no case, but wasn't built blind to any. Growth counted, self-limited or not, at any temperature that the paper tried, unless one foreign solid stayed favoured. The figures are rev-vdW-DF2's. Its new cases are too few for a pass. Of 6 processes that grew the metal, it grew it in 3, but all of those are just old cases with one more dose. In 6 that grew an oxide or a nitride, it grew no metal, but nothing else either. For 7 precursors, its temperatures of decomposition were a mean 219 K from the published ones (42% of the absolute temperature; +162 K with its sign), or 120 K (23%; +40 K) if their carbon can become graphite, against 85 K for guessing their median. Many of the published ones are only upper bounds, and one is disputed. On the old cases, which are no test of the changes, it grew the metal in 19 of the 24 that did (RPBE in 4, and rev-vdW-DF2 in 2 if every adsorbate crowds every other), and wrongly in 3 of the 11 that didn't. It was off by 78 K (16%; +58 K) in 18 lowest reported temperatures of growth, against 47 K for guessing, and by 267 K (50%; +255 K) in 8 of decomposition, or 126 K (24%; +37 K) with graphite, against 86 K. Temperatures outside 50 to 650 °C count as those ends, and without graphite 9 of the 15 precursors didn't decompose below 650 °C. Most of the processes that grew the metal burn the ligands of Ru, Rh or Ir, and none confirms the model's growth from a chloride, or of a silicide or an aluminide.", "The model also missed our pass mark on published processes for Co, Cu, Ni, Pt, W and four nitrides, with no silicide or aluminide among them. They were listed beforehand, but the model was then changed after runs on closely related cycles, and a few weren't calculated. In rev-vdW-DF2 it grew the metal in 13 of 15 that did (7 if every adsorbate crowds every other, and 4 in RPBE), though two of those were only a Cu precursor's own decomposition. The count stayed at 13 until more of nitrogen's steps were added, which made it 14, but that came after these results had been seen, so the gain is no test. It grew the metal in just 2 of 12 more that had been set aside as poorer tests. It grew a conducting nitride in 2 of 10 that did, and only from 450 °C. Of 28 that gave an oxide, another nitride or nothing, it wrongly grew the conductor in 11 (4 with that crowding), and nothing in 14. With O₂ or O₃ as the only co-reactant, all 12 processes of Co, Cu, Ni and W really gave oxides, but it gave the metal in 7. It was off by a mean 122 K (23% of the absolute temperature; +89 K with its sign) in 11 lowest reported temperatures of growth, most of all on the nitrides, against 79 K for guessing their median. In 11 temperatures of decomposition, many only bounds and none on Cu or Ni, it was off by 264 K (51%; +264 K), or 135 K (26%; +84 K) with graphite, against 66 K. Those figures count as 650 °C the 2 that didn't grow below that, and the 7 that didn't decompose (1 with graphite).", "Against the tabulated enthalpies of 26 whole reactions of 12 precursors (halides, carbonyls and RuO₄), for each molecule of precursor, the mean absolute error was 1.57 eV (47% of the mean size) in rev-vdW-DF2, 1.59 (47%) in r²SCAN+rVV10, 1.94 (57%) in optB88-vdW and 1.76 (52%) in RPBE. Every one was too far uphill in every method, so the methods' spread doesn't show this error. VASP repeated three of them in all but RPBE, and was a further 0.05 to 0.36 eV uphill (2% to 13% of the error). In rev-vdW-DF2, 93 differences between them of over 0.3 eV (5.1 on average) were 15% off, and 95% had the right sign. So rev-vdW-DF2 missed our pass mark (0.5 eV and 15%). For 3 that burn two precursors' ligands, the mean absolute error was 5.53 eV (8.9% of the mean size) in rev-vdW-DF2, 4.46 (7.1%) in r²SCAN+rVV10, 5.67 (9.1%) in optB88-vdW and 4.88 (7.8%) in RPBE. So rev-vdW-DF2 missed our pass mark (the same).", "Against 15 barriers of small molecules on Ru, Rh, Ir and NiAl, derived from measurements (three are those of functionals that match molecular beams, one of them RPBE), the mean absolute error was 0.41 eV (46% of the mean size) in rev-vdW-DF2, 0.50 (55%) in r²SCAN+rVV10, 0.35 (39%) in optB88-vdW and 0.16 (18%) in RPBE. On average rev-vdW-DF2 put the 7 from the gas 0.56 eV (77%) too low, the 5 splittings on the surface 0.29 eV (31%) too low and the 3 recombinations 0.28 eV (22%) too high. In rev-vdW-DF2, 29 differences between them of over 0.2 eV (0.87 on average) were 58% off, and 86% had the right sign. So rev-vdW-DF2 missed our pass mark (0.2 eV and 25%, with differences under 50% off and 85% right in sign). RPBE met it. Trends between faces are barely tested. No measured case had a halogen, a precursor or a large ligand, or was on Mo or a silicide.", "Against 9 binding energies of H, O and small molecules on Ru, Rh and Ir, derived from measurements, the mean absolute error was 0.33 eV (29% of the mean size) in rev-vdW-DF2, 0.49 (43%) in r²SCAN+rVV10, 0.33 (29%) in optB88-vdW and 0.29 (25%) in RPBE. In rev-vdW-DF2, all of them were too strong. RPBE's error is mostly that of NH₃ and two alkanes, which it binds too weakly or not at all. In rev-vdW-DF2, 7 differences between them of over 0.2 eV (0.61 on average) were 25% off, and 100% had the right sign. So rev-vdW-DF2 missed our pass mark (0.2 eV and 25%, with differences under 50% off and 85% right in sign). Trends between faces are barely tested. No measured case had a halogen, a precursor or a large ligand, or was on Mo or a compound."], "this_network": {"fragments": 48, "steps": {"with a saddle": 54, "with no saddle on their lowest proposed path": 3, "with an estimated top": 8, "dropped, since a fragment of theirs falls apart by itself": 2, "left out for want of a value": 1}, "layers": 8, "left_out": ["ZrI4* + SiH3* → ZrI3* + SiH3I*"]}, "how_steps_are_given": "Each functional's list is the reaction energy and the barrier (electronic, in eV), and log10 of the rate constant per second at 200, 300 and 400 °C. All are for the bare face, and count from reactants that lie apart, so crowding changes them. A rate is the constant times each reactant's coverage, and a landing's is for one site at its dose's pressure. The bonds and the prefactor are rev-vdW-DF2's, and the prefactor goes with the electronic barrier at 300 °C. The lists of fastest steps rank only scissions, chosen transfers and desorption, and not additions or most other reverse steps, which may be faster.", "cycle": {"simulation": "rev-vdW-DF2's at 525 °C", "outcome": "self-limited growth", "its last cycle's balance for each Zr atom, to two figures, without traces but with side reactions, which an endless supply of gas can make huge": "2.8 ZrI4(g) + 540 SiH2Cl2(g) → ZrSi2(s) + 1.8 ZrCl4(g) + 540 SiCl2(g) + 3.2 SiI2(g) + 540 H2(g) + 0.73 I2(g) + 3.2 HCl(g) + 1.4 HI(g) + 1.9 I(g)", "doubt": "For its gases to leave at 525 °C, the model's crowding has to weaken their binding: I2's by at least 1.1 eV. On a real face they may stay, or react in another way.", "route": "One closed route along that cycle's net flows, for one unit of ZrSi2. Others run beside it, so its net reaction needn't be the balance.", "net": {"reaction": "ZrI4(g) + 4 SiH2Cl2(g) → ZrSi2(s) + 2 SiI2(g) + 8 HCl(g)", "electronic energy, and free energy at 200, 300 and 400 °C with each gas at 1 bar, in eV": {"rev-vdW-DF2": [8.82, 5.51, 4.87, 4.23], "r²SCAN+rVV10": [10.06, 6.76, 6.12, 5.47], "optB88-vdW": [9.54, 6.24, 5.6, 4.95], "RPBE": [8.81, 5.5, 4.86, 4.22]}, "agreement": "The functionals agree on the sign at 300 °C, where they differ by up to 1.26 eV, or 23% of its mean size."}, "doses": [{"dose": "ZrI4", "sum": "ZrI4(g) + 3 Si* → ZrSi(s) + 2 SiI2(g)", "steps": [{"step": "ZrI4(g) → ZrI4*", "rev-vdW-DF2": [-2.29, 0.0, 3.5, 3.5, 3.4], "r²SCAN+rVV10": [-2.35, 0.0, 3.5, 3.5, 3.4], "optB88-vdW": [-2.26, 0.0, 3.5, 3.5, 3.4], "RPBE": [-0.61, 0.0, 3.5, 3.5, 3.2]}, {"step": "ZrI4* → ZrI3* + I*", "rev-vdW-DF2": [-0.94, 0.1, 11.3, 11.4, 11.6], "r²SCAN+rVV10": [-0.93, 0.06, 11.7, 11.8, 11.9], "optB88-vdW": [-0.8, 0.1, 11.3, 11.5, 11.6], "RPBE": [-0.63, 0.35, 8.6, 9.2, 9.7], "bonds_at_the_saddle": "Zr–I 3.40 Å", "log10_prefactor": 12.3}, {"step": "ZrI3* → ZrI2* + I*", "rev-vdW-DF2": [-0.17, 0.43, 7.9, 8.7, 9.2], "r²SCAN+rVV10": [-0.26, 0.5, 7.1, 8.0, 8.7], "optB88-vdW": [-0.13, 0.46, 7.6, 8.4, 9.0], "RPBE": [-0.24, 0.46, 7.6, 8.4, 9.0], "bonds_at_the_saddle": "Zr–I 3.53 Å", "log10_prefactor": 12.4}, {"step": "ZrI2* → ZrI* + I*", "rev-vdW-DF2": [0.07, 0.6, 6.0, 7.1, 7.9], "r²SCAN+rVV10": [-0.02, 0.66, 5.4, 6.6, 7.5], "optB88-vdW": [0.06, 0.58, 6.2, 7.3, 8.0], "RPBE": [-0.11, 0.52, 6.9, 7.9, 8.5], "bonds_at_the_saddle": "Zr–I 3.19 Å", "log10_prefactor": 12.4}, {"step": "ZrI* → Zr* + I*", "rev-vdW-DF2": [0.43, 1.06, 1.1, 3.0, 4.4], "r²SCAN+rVV10": [0.44, 1.22, -0.7, 1.6, 3.2], "optB88-vdW": [0.52, 1.14, 0.2, 2.3, 3.8], "RPBE": [0.68, 1.35, -2.1, 0.5, 2.2], "bonds_at_the_saddle": "Zr–I 4.31 Å", "log10_prefactor": 12.4}, {"step": "Zr* → Zr(s)", "reaction_energy_eV": {"rev-vdW-DF2": 0.42, "r²SCAN+rVV10": 0.54, "optB88-vdW": 0.37, "RPBE": 0.44}}, {"step": "1/2 Zr(s) + Si* → 1/2 ZrSi2(s)", "times": "2", "reaction_energy_eV": {"rev-vdW-DF2": -0.78, "r²SCAN+rVV10": -0.8, "optB88-vdW": -0.73, "RPBE": -0.72}}, {"step": "ZrSi2(s) → ZrSi(s) + Si*", "reaction_energy_eV": {"rev-vdW-DF2": -0.1, "r²SCAN+rVV10": -0.19, "optB88-vdW": -0.13, "RPBE": -0.17}}, {"step": "Si* + I* → SiI*", "times": "2", "rev-vdW-DF2": [0.54, 0.89, 2.8, 4.4, 5.6], "r²SCAN+rVV10": [0.59, 1.08, 0.8, 2.8, 4.2], "optB88-vdW": [0.57, 0.95, 2.1, 3.9, 5.1], "RPBE": [0.27, 0.9, 2.7, 4.3, 5.5], "bonds_at_the_saddle": "Si–I 3.42 Å", "log10_prefactor": 12.3}, {"step": "SiI* + I* → SiI2*", "times": "2", "rev-vdW-DF2": [1.06, 1.06, 1.9, 3.7, 5.1], "r²SCAN+rVV10": [1.22, 1.3, -1.2, 1.2, 2.9], "optB88-vdW": [1.0, 1.01, 1.9, 3.7, 5.0], "RPBE": [1.11, 1.26, -0.8, 1.5, 3.2], "bonds_at_the_saddle": "Si–I 3.36 Å", "log10_prefactor": 13.1}, {"step": "SiI2* → SiI2(g)", "times": "2", "rev-vdW-DF2": [2.54, 2.54, -8.9, -4.4, -1.2], "r²SCAN+rVV10": [2.81, 2.81, -11.8, -6.8, -3.3], "optB88-vdW": [2.45, 2.45, -7.9, -3.6, -0.6], "RPBE": [1.59, 1.59, 1.2, 3.9, 5.8], "log10_prefactor": 17.9}]}, {"dose": "SiH2Cl2", "sum": "ZrSi(s) + 4 SiH2Cl2(g) → ZrSi2(s) + 8 HCl(g) + 3 Si*", "steps": [{"step": "SiH2Cl2(g) → SiH2Cl2*", "times": "4", "rev-vdW-DF2": [-0.47, 0.0, 4.9, 4.9, 4.8], "r²SCAN+rVV10": [-0.46, 0.0, 4.9, 4.9, 4.8], "optB88-vdW": [-0.5, 0.0, 4.9, 4.9, 4.8], "RPBE": [0.2, 0.2, -1.0, -0.4, 0.0]}, {"step": "SiH2Cl2* → SiHCl2* + H*", "times": "4", "rev-vdW-DF2": [-1.22, 0.1, 11.6, 11.8, 11.8], "r²SCAN+rVV10": [-1.39, 0.11, 11.5, 11.6, 11.7], "optB88-vdW": [-1.15, 0.14, 11.2, 11.4, 11.5], "RPBE": [-1.04, 0.16, 11.0, 11.3, 11.4], "bonds_at_the_saddle": "Si–H 1.63 Å", "log10_prefactor": 12.6}, {"step": "SiHCl2* → SiCl2* + H*", "times": "4", "rev-vdW-DF2": [-0.36, 0.43, 9.0, 9.7, 10.1], "r²SCAN+rVV10": [-0.45, 0.49, 8.3, 9.1, 9.7], "optB88-vdW": [-0.3, 0.53, 7.9, 8.8, 9.4], "RPBE": [-0.37, 0.58, 7.3, 8.3, 9.0], "bonds_at_the_saddle": "Si–H 2.02 Å", "log10_prefactor": 13.4}, {"step": "SiCl2* → SiCl* + Cl*", "times": "4", "rev-vdW-DF2": [-0.87, 0.21, 10.0, 10.4, 10.7], "r²SCAN+rVV10": [-0.89, 0.34, 8.7, 9.3, 9.8], "optB88-vdW": [-0.77, 0.26, 9.5, 10.0, 10.3], "RPBE": [-0.78, 0.3, 9.1, 9.6, 10.0], "bonds_at_the_saddle": "Si–Cl 2.30 Å", "log10_prefactor": 12.3}, {"step": "SiCl* → Cl* + Si*", "times": "4", "rev-vdW-DF2": [-0.39, 0.64, 5.8, 7.0, 7.8], "r²SCAN+rVV10": [-0.43, 0.83, 3.8, 5.3, 6.4], "optB88-vdW": [-0.43, 0.59, 6.3, 7.4, 8.2], "RPBE": [-0.15, 0.93, 2.7, 4.4, 5.6], "bonds_at_the_saddle": "Si–Cl 2.58 Å", "log10_prefactor": 12.6}, {"step": "ZrSi(s) + Si* → ZrSi2(s)", "reaction_energy_eV": {"rev-vdW-DF2": 0.1, "r²SCAN+rVV10": 0.19, "optB88-vdW": 0.13, "RPBE": 0.17}}, {"step": "Cl* + H* → HCl*", "times": "8", "rev-vdW-DF2": [2.0, 2.05, -7.4, -3.5, -0.8], "r²SCAN+rVV10": [2.19, 2.24, -9.5, -5.3, -2.3], "optB88-vdW": [1.99, 2.03, -7.3, -3.4, -0.7], "RPBE": [1.85, 1.85, -5.8, -2.2, 0.3], "bonds_at_the_saddle": "Cl–H 1.30 Å", "log10_prefactor": 14.5}, {"step": "HCl* → HCl(g)", "times": "8", "rev-vdW-DF2": [0.23, 0.23, 12.6, 12.9, 13.1], "r²SCAN+rVV10": [0.24, 0.24, 12.5, 12.8, 13.0], "optB88-vdW": [0.25, 0.25, 12.5, 12.8, 13.0], "RPBE": [-0.18, 0.0, 13.0, 13.1, 13.1], "log10_prefactor": 15.0}]}]}, "competing_reactions": {"fastest_steps_of_each_reactant_and_ligand": {"ZrI4*": [{"step": "ZrI4* → ZrI3* + I*", "values": "as above"}, {"step": "ZrI4* + Si* → ZrI3* + SiI*", "rev-vdW-DF2": [-0.4, 0.36, 8.3, 9.0, 9.4], "r²SCAN+rVV10": [-0.34, 0.51, 6.8, 7.7, 8.4], "optB88-vdW": [-0.24, 0.34, 8.6, 9.2, 9.6], "RPBE": [-0.36, 0.71, 4.6, 5.9, 6.9], "bonds_at_the_saddle": "Zr–I 2.96 Å, I–Si 3.79 Å", "log10_prefactor": 12.2}, {"step": "ZrI4* → ZrI4(g)", "rev-vdW-DF2": [2.29, 2.29, -6.0, -2.0, 0.9], "r²SCAN+rVV10": [2.35, 2.35, -6.6, -2.5, 0.4], "optB88-vdW": [2.26, 2.26, -5.7, -1.7, 1.1], "RPBE": [0.61, 0.61, 11.8, 12.8, 13.1], "log10_prefactor": 18.2}], "SiH2Cl2*": [{"step": "SiH2Cl2* → SiH2Cl2(g)", "rev-vdW-DF2": [0.47, 0.47, 11.8, 12.5, 12.9], "r²SCAN+rVV10": [0.46, 0.46, 11.8, 12.5, 13.0], "optB88-vdW": [0.5, 0.5, 11.4, 12.1, 12.7], "RPBE": [-0.2, 0.0, 13.0, 13.1, 13.1], "log10_prefactor": 16.6}, {"step": "SiH2Cl2* → SiHCl2* + H*", "values": "as above"}, {"step": "SiH2Cl2* → SiH2Cl* + Cl*", "note": "Its top is the highest of several saddles.", "rev-vdW-DF2": [-1.54, 0.2, 10.3, 10.6, 10.9], "r²SCAN+rVV10": [-1.68, 0.22, 10.1, 10.5, 10.7], "optB88-vdW": [-1.47, 0.24, 9.9, 10.3, 10.6], "RPBE": [-1.26, 0.29, 9.4, 9.9, 10.2], "bonds_at_the_saddle": "Si–Cl 2.07 Å", "log10_prefactor": 12.4}]}, "the_precursor_alone": {"about": "One dose and purge of the precursor on the clean face at 400 °C, in rev-vdW-DF2's simulation.", "gases_given_off_less_taken_up_per_nm2": {"ZrI4(g)": -0.69}, "left_on_each_nm2": {"Si*": 4.3, "I*": 2.7}, "one_of_its_routes": "ZrSi2(s) + ZrI4(g) → 2 ZrSi(s) + 4 I*", "steps": [{"step": "ZrI4(g) → ZrI4*", "values": "as above"}, {"step": "ZrI4* → ZrI3* + I*", "values": "as above"}, {"step": "ZrI3* → ZrI2* + I*", "values": "as above"}, {"step": "ZrI2* → ZrI* + I*", "values": "as above"}, {"step": "ZrI* → Zr* + I*", "values": "as above"}, {"step": "Zr* → Zr(s)", "values": "as above"}, {"step": "ZrSi2(s) → ZrSi(s) + Si*", "times": "2", "values": "as above"}, {"step": "1/2 Zr(s) + Si* → 1/2 ZrSi2(s)", "times": "2", "values": "as above"}]}, "by_thermodynamics": {"about": "Each reactant's most favourable overall reaction by itself or with the film, whatever its rate, among the calculated solids and this network's gases, by rev-vdW-DF2's free energy at 300 °C.", "ZrI4": "none", "SiH2Cl2": {"reaction": "1/2 ZrSi2(s) + SiH2Cl2(g) → 2 Si(s) + 1/2 ZrCl4(g) + H2(g)", "electronic energy, and free energy at 200, 300 and 400 °C with each gas at 1 bar, in eV": {"rev-vdW-DF2": [-0.41, -0.66, -0.7, -0.75], "r²SCAN+rVV10": [-0.39, -0.64, -0.68, -0.73], "optB88-vdW": [-0.57, -0.82, -0.86, -0.91], "RPBE": [-0.38, -0.63, -0.67, -0.72]}, "agreement": "The functionals agree on the sign at 300 °C, where they differ by up to 0.19 eV, or 26% of its mean size."}}, "decomposition_in_the_gas": {"method": "Single points in Gaussian bases in our DFT code, on PBE0-D3(BJ) structures, for the single steps that a search with the learned potential OrbMol-v2 found likeliest. Saddles have transition-state theory's rates, and bonds that break without one a ceiling, from rejoining at every collision. The rates are for 10 Pa of the vapour in 100 Pa of N2, and are forward ones alone, so less is lost where the products rejoin. Surfaces, chains and routes of several steps aren't counted, and can be far faster. Against 5 measured rates of silanes' and aluminium alkyls' eliminations at high pressure, the rates were off by a mean factor of 18.1 in ωB97M-V, 19.8 in PBE0-D3(BJ) and 86.0 in r²SCAN-D4. As free-energy barriers, in ωB97M-V, 8 differences between them of over 0.2 eV (0.68 on average) were 29% off, and 100% had the right sign. So ωB97M-V missed our pass mark (tenfold, with differences under 50% off and 85% right in sign). No transition metal's rate was checked, nor the slowing at low pressure. These rates aren't in the simulation.", "ZrI4": {"fastest_at_400_°C": "ZrI4 → ZrI3 + I", "log10 of a ceiling on the calculated channels' forward rate per second at 200, 300 and 400 °C": {"ωB97M-V": [-17.0, -11.7, -8.0], "PBE0-D3(BJ)": [-19.2, -13.4, -9.4], "r²SCAN-D4": [-19.3, -13.5, -9.5], "ωB97M(2)": [-19.6, -13.7, -9.7], "CCSD(T)": [-19.5, -13.6, -9.6]}}, "SiH2Cl2": {"fastest_at_400_°C": "SiH2Cl2 → SiHCl + HCl", "log10 of the calculated channels' forward rate per second at 200, 300 and 400 °C": {"ωB97M-V": [-18.9, -13.3, -9.4], "PBE0-D3(BJ)": [-17.4, -12.1, -8.4], "r²SCAN-D4": [-18.2, -12.7, -8.9], "ωB97M(2)": [-19.7, -14.0, -10.0], "CCSD(T)": [-19.3, -13.6, -9.7]}}}}, "simulated_growth": {"about": "Simulated every 25 °C. Growth is the metal's atoms a nm² in the last cycle, and counts from 0.15. It's unlimited, as in chemical vapour deposition, if it's over 30 or if a dose of the precursor by itself still deposits over a quarter as much after 200 to 1,900 s of it, on the shared steps, which lack any traps or routes that this cycle's add. That deposit may then still be changing, by tenfold or more. What one reactant deposits otherwise is named at about that share, and etching is a net loss of the metal. Such rates assume an endless supply of gas. Self-limited growth needn't be saturated, since the cycle may clear the residues that stop a reactant by itself. A window is where growth is self-limited, the metal's share of the deposit is within 9 at.% of the film's, the precursor doesn't go on depositing with its residues, and no foreign solid is named. One is named only if it's favoured at the end of every dose (in unlimited growth, of the precursor's), among the elements and the incomplete set of compounds, nearly all binary, that were calculated. The face also has to hold over one atom a nm² of each of its foreign elements, even if only in whole ligands, so a solid may be favoured within a window too. Of several, the one that gains most for each of its atoms is named, though another may be more stable. All four functionals put every checked deposition from a halide, a carbonyl or RuO4 too far uphill, by about half of its enthalpy's mean size, so a lack of growth, or etching, may be false even where they agree.", "rev-vdW-DF2": {"outcomes": {"50 to 250 °C": "no growth of ZrSi2, with solid ZrCl3 favoured", "275 to 500 °C": "no growth of ZrSi2", "525 to 575 °C": "self-limited growth", "600 to 650 °C": "self-limited growth; a dose converts or removes nearly all of the main solid within reach, so the amounts may depend on that assumed depth"}, "°C": [100, 150, 200, 250, 300, 350, 400], "Zr in a cycle": [0, 0, 0, 0, 0, 0.011, 0.015], "Si in a cycle": [0, 0, 0, 0, 0, 0.021, 0.03], "Zr from the precursor alone": [0, 0, 0, 0, 0, 0, 0], "at_400_°C_where_the_cycles_give_no_growth": {"left_on_each_nm2": {"Si*": 6.5, "I*": 3.0, "SiI*": 0.066}, "most_limiting_step": "SiH2Cl2* → SiHCl2* + H*, in the dose and purge of SiH2Cl2. Its barrier on the bare face is 0.10 eV. Made ten times faster both ways, it raises the growth a few cycles later from 0.015 to 0.063, the most of 22 tried that pile up no residue. Over the last 20 of 200 more cycles the mean growth is 0.064 with that haste, and 0.015 without."}}, "r²SCAN+rVV10": {"outcomes": {"50 to 325 °C": "no growth of ZrSi2, with solid ZrCl3 favoured", "350 to 525 °C": "no growth of ZrSi2", "550 to 650 °C": "self-limited growth"}, "°C": [100, 150, 200, 250, 300, 350, 400], "Zr in a cycle": [0, 0, 0, 0, 0, 0.0065, 0.02], "Si in a cycle": [0, 0, 0, 0, 0.0065, 0.013, 0.04], "Zr from the precursor alone": [0, 0, 0, 0.0066, 0.011, 0, 0], "at_400_°C_where_the_cycles_give_no_growth": {"left_on_each_nm2": {"I*": 3.3, "Si*": 3.1, "SiI*": 3.0, "Cl*": 0.25}, "most_limiting_step": "SiI* + H* → HI* + Si*, in the dose and purge of SiH2Cl2. Its barrier on the bare face is 1.79 eV. Made ten times faster both ways, it raises the growth a few cycles later from 0.02 to 0.079, the most of 17 tried that pile up no residue. Over the last 20 of 200 more cycles the mean growth is 0.064 with that haste, and 0.02 without."}}, "optB88-vdW": {"outcomes": {"50 to 275 °C": "no growth of ZrSi2, with solid ZrCl3 favoured", "300 to 525 °C": "no growth of ZrSi2", "550 °C": "self-limited growth", "575 to 650 °C": "self-limited growth; a dose converts or removes nearly all of the main solid within reach, so the amounts may depend on that assumed depth"}, "°C": [100, 150, 200, 250, 300, 350, 400], "Zr in a cycle": [0, 0, 0, 0, 0, 0.0057, 0.015], "Si in a cycle": [0, 0, 0, 0, 0, 0.011, 0.03], "Zr from the precursor alone": [0, 0, 0, 0.026, 0, 0, 0], "at_400_°C_where_the_cycles_give_no_growth": {"left_on_each_nm2": {"Si*": 6.5, "I*": 2.6}, "most_limiting_step": "SiI* + H* → HI* + Si*, in the dose and purge of SiH2Cl2. Its barrier on the bare face is 1.55 eV. Made ten times faster both ways, it raises the growth a few cycles later from 0.015 to 0.038, the most of 21 tried that pile up no residue. Over the last 20 of 200 more cycles the mean growth is 0.038 with that haste, and 0.015 without."}}, "RPBE": {"outcomes": {"50 to 500 °C": "no growth of ZrSi2", "525 to 650 °C": "self-limited growth, off the film's composition"}, "°C": [100, 150, 200, 250, 300, 350, 400], "Zr in a cycle": [0, 0, 0, 0, 0, 0, 0], "Si in a cycle": [0, 0, 0, 0, 0, 0, 0], "Zr from the precursor alone": [0, 0, 0, 0, 0, 0, 0], "at_400_°C_where_the_cycles_give_no_growth": {"left_on_each_nm2": {"Si*": 6.5, "I*": 1.2}, "most_limiting_step": "I* → I(g), in the dose and purge of SiH2Cl2. Its barrier on the bare face is 2.42 eV. Made ten times faster both ways, it raises the growth a few cycles later from 0.0047 to 0.038, the most of 21 tried that pile up no residue. Over the last 20 of 200 more cycles the mean growth is 0.037 with that haste, and 0.0047 without."}}, "rev-vdW-DF2, if every adsorbate crowds every other": {"50 to 525 °C": "no growth of ZrSi2", "550 to 575 °C": "self-limited growth", "600 to 650 °C": "self-limited growth; a dose converts or removes nearly all of the main solid within reach, so the amounts may depend on that assumed depth"}, "rev-vdW-DF2, if a metal atom can join or leave the film with one halogen, as at a kink": {"50 to 250 °C": "no growth of ZrSi2, with solid ZrCl3 favoured", "275 to 525 °C": "no growth of ZrSi2", "550 to 575 °C": "self-limited growth", "600 to 650 °C": "self-limited growth; a dose converts or removes nearly all of the main solid within reach, so the amounts may depend on that assumed depth"}}, "one_simulated_cycle": {"about": "Cycle 4 of rev-vdW-DF2's simulation at 525 °C, on each nm². Only the largest amounts are given.", "doses": [{"dose": "ZrI4", "gases_given_off_less_taken_up": {"SiI2(g)": 0.62, "ZrI4(g)": -0.55, "I(g)": 0.37, "I2(g)": 0.14}, "left_after_its_purge": {"Si*": 6.6, "I*": 2.4}, "change_in_solids": {"ZrSi(s)": 1.6, "ZrSi2(s)": -1.1}}, {"dose": "SiH2Cl2", "gases_given_off_less_taken_up": {"SiH2Cl2(g)": -100, "H2(g)": 100, "SiCl2(g)": 100, "HCl(g)": 0.62, "ZrCl4(g)": 0.35, "HI(g)": 0.27, "I(g)": 0.0092}, "left_after_its_purge": {"Si*": 6.7, "I*": 2.1}, "change_in_solids": {"ZrSi(s)": -1.6, "ZrSi2(s)": 1.2}}]}, "simulated_window_up_to_400_°C": {"rev-vdW-DF2": "none", "r²SCAN+rVV10": "none", "optB88-vdW": "none", "RPBE": "none", "agreement": "No functional has one.", "rev-vdW-DF2, if every adsorbate crowds every other": "none", "rev-vdW-DF2, if the steps whose tops weren't found have no barrier": "none", "rev-vdW-DF2, if a metal atom can join or leave the film with one halogen, as at a kink": "none"}}